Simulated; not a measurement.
{"formula": "Ba2BN2F", "space_group": "Pnma", "property": "point defect", "of": {"defect": "F vacancy"}, "method": {"name": "r²SCAN supercell at one k-point, searched from several starting structures in PBEsol, corrected for its size, and set against HSE06's band edges", "program": "VASP 6.6.1, with our DFT code for the band edges and the permittivity, and pydefect 0.10.1 for the correction", "known_error": "Seven anion vacancies' levels were 0.6 eV from measured ones on average; formation energies were 0.5 eV off for Schottky and Frenkel pairs, nearly all in halides, and a like calculation of neutral oxygen vacancies was 0.8 eV off."}, "notes": ["Charges from +1 to −1 were calculated, in a supercell of 72 atoms whose images lie 10.5 Å apart. There, at one mean-value k-point, away from Γ, VASP relaxed six defect structures with PBEsol, and then, with r²SCAN, the best at each charge that the defect held. A relaxation stops, often at its first step in the second functional, once it is predicted to gain under 4 meV more in the first or 8 meV in the second, and that gain is counted. One that runs out of steps may have up to 50 meV left. The size correction (after Kumagai and Oba) uses a static permittivity of 12.8 to 13.0 by axis.", "The remaining notes are on the crystal's structure and ground state.", "The gap in r²SCAN is typically 20 to 30% too narrow, by our tests."], "values": {"host_band_gap_eV": 3.69, "stable_charges": [1, 0, -1], "transition_levels": [{"charges": "+1/0", "above_valence_band_eV": 2.25, "below_conduction_band_eV": 1.44}, {"charges": "0/-1", "above_valence_band_eV": 3.6, "below_conduction_band_eV": 0.09}], "formation_energy_with_fermi_level_at_valence_band_top_eV": {"+1": -1.94, "0": 0.32, "-1": 3.92}, "formation_energy_with_fermi_level_in_mid_gap_eV": -0.09, "growth_for_these_energies": {"favours_the_defect": "most", "chemical_potentials_from_elements_at_0_K_eV": {"F": -6.28}, "in_equilibrium_with": ["elemental Ba", "solid Ba₈B₅N₁₀F from the Materials Project"]}, "opposite_growth": {"chemical_potentials_from_elements_at_0_K_eV": {"F": -5.69}, "in_equilibrium_with": ["N₂ gas at 1000 K and 1 bar", "solid BaF₂ from the Materials Project", "solid BN from the Materials Project"], "adds_to_formation_energy_eV": 0.59}, "unpaired_electrons": {"+1": 0, "0": 1, "-1": 0}, "capture_of_a_carrier": {"charge_before": 0, "captures": "hole", "zero_phonon_line_eV": 2.25, "relaxation_energy_eV": 0.73, "mean_phonon_energy_meV": 35, "huang_rhys_factor": 20.6, "classical_barrier_to_nonradiative_capture_eV": 0.79, "emission_peak_if_radiative_eV": 1.52, "emission_width_at_300_K_eV": 0.49}}, "structure": {"cell": {"a": 10.607, "b": 4.192, "c": 10.536}, "sites": [["Ba", "4c", 0.0287, 0.25, 0.1654], ["Ba", "4c", 0.1777, 0.25, 0.5144], ["B", "4c", 0.2226, 0.25, 0.8299], ["N", "4c", 0.1422, 0.25, 0.9293], ["N", "4c", 0.3111, 0.25, 0.7397], ["F", "4c", 0.4495, 0.25, 0.0949]], "relaxed_in": "r²SCAN", "starting_structure": "a guess, made by putting other elements into another crystal's structure, and relaxing or resizing it with learned potentials"}, "ground_state": {"method": "r²SCAN", "program": "our DFT code", "energy_above_hull_meV_per_atom": 0, "magnetic_order": "none"}, "notes_on_the_results": {"notes": ["Aligned by the mean electrostatic potential, HSE06's valence-band top lies 0.48 eV below r²SCAN's, and its conduction-band bottom 0.32 eV above r²SCAN's, whose gap is 2.89 eV with the supercell's settings. Unless it is said below, a deep level stays put while those edges move, so its depth changes by that edge's shift.", "At a charge of +1, its 4 nearest Ba (at first 2.63 to 2.68 Å away) move about 0.15 Å outwards, and its 2 nearest F (at first 3.09 Å away) move about 0.2 Å inwards. At a charge of 0, with one unpaired electron and 78% of the atoms' spin on four Ba, its 4 nearest Ba (at first 2.63 to 2.68 Å away) move by under 0.05 Å on average, and its 2 nearest F (at first 3.09 Å away) move by under 0.05 Å on average. At a charge of −1, its 4 nearest Ba (at first 2.63 to 2.68 Å away) move by under 0.05 Å on average, and its 2 nearest F (at first 3.09 Å away) move by under 0.05 Å on average.", "At a charge of 0 the defect can capture a hole from the valence-band top, which frees 2.25 eV. The atoms then move, by 3.3 amu^½ Å in mass-weighted distance, and give 0.73 eV to phonons, so the emission peaks at 1.52 eV. Of that relaxation, 0.32 eV is the correction for the cell's size, mostly for the ions' polarisation beyond it. The motion and its forces are only those within the cell. By the forces that set off that motion, the phonons' mean energy is 35 meV, and so the Huang–Rhys factor is 21. That makes the band 0.38 eV wide at half its height in the cold, and 0.49 eV at 300 K. The two states' parabolas cross 0.79 eV up, which is the classical barrier to capture without light. Any error in HSE06's gap passes into these energies. Stiff modes rule the phonons' mean energy, so the Huang–Rhys factor is a lower bound. The hole is taken from its band's edge, though by this method it first traps itself in this crystal, by 0.30 eV, which would lower the zero-phonon line by as much. In our tests in GaN, this method's emission peaks were 0.15 to 0.9 eV too low.", "F₂ and N₂ are taken as no richer than at 1000 K and 1 bar, and all else is at 0 K. With the Fermi level less than 1.94 eV above the valence-band top its energy is below zero, so it would form until it had pushed the Fermi level back.", "The level (0/−1) lies inside r²SCAN's own conduction band, and would leave the gap if it moved with that edge to HSE06's. The level (0/−1) lies so near the conduction-band bottom that the charge −1 may not be stable. HSE06 often makes so wide a gap too narrow, by a few tenths of an eV or, in the widest, by over 2 eV, so levels may lie further from one edge or both than is given, and one just inside the true gap may be missed. The edges' error also passes into the formation energies of charged states, and of those with a shallow or localised carrier."]}, "run_times": {"this_property": ["Our DFT code, r²SCAN single point (24 atoms, 24 k-points): 17 s on 4 vCPUs (AMD EPYC).", "Our DFT code, HSE06 single point with band energies (24 atoms, 32 k-points, bands at 1 k-point): 1.7 min on 32 vCPUs (AMD EPYC).", "Our DFT code, r²SCAN single point with band energies (24 atoms, 63 k-points, bands at 4 k-points): 26 s on 4 vCPUs (AMD EPYC).", "Our DFT code, r²SCAN DFPT Γ-point phonons, permittivity and Born charges with their ground state (24 atoms, 32 k-points, further k-points of its own for the field's response): 66 s on 16 vCPUs (AMD EPYC).", "pydefect, finite-size charge corrections, 7 runs: 2 to 4 s each on 4 vCPUs, summing to 20 s.", "Its runs, timed or not, include those on the perfect crystal, and any on an element, but not those behind its hull of competing phases."]}}